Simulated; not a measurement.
{"formula": "Nb2Pd3Se8", "space_group": "Pbam", "property": "point defect", "of": {"defect": "Ce on Pd's site", "site": ["Pd", "4g", 0.1398, 0.2776, 0]}, "method": {"name": "HSE06 supercell at one k-point, with the atoms held where r²SCAN left them after a search in PBEsol, and corrected for its size", "program": "VASP 6.6.1, with our DFT code for the band gap and the permittivities, and pydefect 0.10.1 for the correction", "known_error": "Levels of a 4f shell weren't checked against measurement, but in r²SCAN Eu's lay 1.1 and 2.9 eV nearer the valence band, in two crystals, than an empirical model of spectra puts them."}, "notes": ["VASP then ran HSE06 on four of the defect's structures and on the perfect cell, with the atoms held. Those are the states that were stable in r²SCAN or might become so, with any other spin that lay lowest in PBEsol but that neither of the two could hold, and the hybrid hasn't tested any other charge. The valence-band top is the perfect cell's highest level, moved by r²SCAN's step from its k-point to the true top, and the gap of 1.0 eV is HSE06's by our DFT code.", "Each charge's spin was chosen at a k-point that splits degenerate levels, and in PBEsol unless another came close there, so a higher one may be the true one. Only the nearest neighbours are listed, so longer bonds may be left out."], "values": {"host_band_gap_eV": 1.01, "stable_charges": [1, 0], "further_charges_may_be_stable": true, "transition_levels": [{"charges": "+1/0", "above_valence_band_eV": 0.73, "below_conduction_band_eV": 0.28}]}, "structure": {"cell": {"a": 11.029, "b": 15.384, "c": 3.592}, "sites": [["Pd", "2a", 0, 0, 0], ["Pd", "4g", 0.1398, 0.2776, 0], ["Nb", "4h", 0.2, 0.8776, 0.5], ["Se", "4g", 0.0316, 0.8427, 0], ["Se", "4g", 0.2227, 0.0011, 0], ["Se", "4h", 0.0672, 0.3756, 0.5], ["Se", "4h", 0.2341, 0.7131, 0.5]], "relaxed_in": "r²SCAN", "starting_structure": "a calculated one from the Materials Project"}, "ground_state": {"method": "r²SCAN", "program": "our DFT code", "energy_above_hull_meV_per_atom": 0, "magnetic_order": "none"}, "notes_on_the_results": {"notes": ["Charges from +2 to 0 were calculated, in a supercell of 78 atoms whose images lie 10.8 Å apart. There, at one mean-value k-point, away from Γ, VASP relaxed 13 defect structures with PBEsol, and then, with r²SCAN, the best at each charge that the defect held. A relaxation stops, often at its first step in the second functional, once it is predicted to gain under 4 meV more in the first or 8 meV in the second, and that gain is counted. One that runs out of steps may have up to 50 meV left. The size correction (after Kumagai and Oba) uses a static permittivity of 12.9 to 19.2 by axis. Of two sites it is on the one that is lowest at a charge of +2, by 0.33 eV in PBEsol. Its other charges were started only there, and on another site its levels may differ.", "As the Fermi level rises through the gap, the defect's charge goes from +1 to 0. (+1/0) lies 0.73 eV above the valence-band top and 0.28 eV below the conduction-band bottom. No negative state was found to be stable in the gap.", "Counting from the valence-band top, the study from r²SCAN's energies, in the same gap, has (+2/+1) at 0.23 eV; (+1/0) at 0.83 eV.", "At a charge of +1, with one unpaired electron and 91% of the atoms' spin on one Ce, it has 6 Se at 2.74 to 3.32 Å, where Pd had 5 Se at 2.48 to 2.65 Å and 2 Nb at 2.95 Å (of which 2 Nb are now 3.76 Å away), and lies 1.4 Å off the site, and 2 Se atoms have moved 0.7 to 0.8 Å away from the defect's site. At a charge of 0, with two unpaired electrons and 51% of the atoms' spin on one Ce, it has 5 Se at 2.79 to 2.97 Å, where Pd had 5 Se at 2.48 to 2.65 Å and 2 Nb at 2.95 Å (of which 2 Nb are now 3.57 Å away), and lies 1.1 Å off the site, and 2 Se atoms have moved 0.8 Å away from the defect's site.", "Where Ce has a partly filled d or f shell, its levels are less sure, since its structures and spins come from semilocal functionals, and a hybrid too can misplace such a shell. Spin–orbit coupling is left out, though it is strong in the f shell of Ce. No run was made at a negative charge, since the search stops where PBEsol shows no level of the defect's own for more electrons, so such a state isn't ruled out.", "The remaining notes are on the crystal's structure and ground state.", "At its size, the gap in r²SCAN is typically 20 to 40% too narrow, by our tests, and can be under half the real one."]}, "run_times": {"this_property": ["Our DFT code, r²SCAN single point (26 atoms, 20 k-points): 37 s on 4 vCPUs (Intel Xeon).", "Our DFT code, HSE06 single point with band energies (26 atoms, 24 k-points, bands at 4 k-points): 7.4 min on 32 vCPUs (Intel Xeon).", "Our DFT code, HSE06 single point (26 atoms, 24 k-points): 7.0 min on 32 vCPUs (Intel Xeon).", "Our DFT code, r²SCAN single point with band energies (26 atoms, 32 k-points, bands at 4 k-points): 84 s on 4 vCPUs (Intel Xeon).", "Our DFT code, r²SCAN DFPT Γ-point phonons, permittivity and Born charges with their ground state (26 atoms, 72 k-points, further k-points of its own for the field's response): 11 min on 16 vCPUs (Intel Xeon).", "pydefect, finite-size charge corrections, 18 runs: 2 to 5 s each on 4 vCPUs, summing to 49 s.", "Its runs, timed or not, include those on the perfect crystal, and the semilocal search for the defect's structures."]}}